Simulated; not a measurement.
{"material": "Mo₂B on 6H-SiC(0001)", "family": "contacts to silicon carbide", "design": {"semiconductor": "6H-SiC", "face": "(0001)", "contact": "Mo2B"}, "name": "Mo₂B on 6H-SiC(0001)", "semiconductor": "6H-SiC", "semiconductor_face": "(0001)", "contact": "Mo2B", "contact_structure": "relaxed from COD 1511240", "contact_space_group": "I4/mcm", "spin": "none, so any magnetic order is left out", "terminating_element": null, "segregated_element": null, "method": "Periodic cells of alternating semiconductor and contact, each with two interfaces and its own orientation of the contact, which takes the strain. The learned potential PET-MAD chose each cell's endings and arrangement. Our DFT code then relaxed all but the semiconductor's middle in r²SCAN (PAW, 480 eV). A barrier joins r²SCAN's Fermi level to the bulk's HSE06 band edges through the electrostatic potential in that middle, with spin–orbit coupling in the valence edge. It is the named face's, and the interface energy is the mean of that face's and the opposite one's. The interface energy is against the bulk semiconductor and the strained contact, whose strain energy is the learned potential's, at the chemical potentials given, which are in the middle of any range that is left free, and against the pure element for any added atoms. That with no reservoir has each cell at the potentials that favour it least, of those that the two crystals allow. A relaxation has settled once its forces are under 0.12 eV/Å and the next step promises under 0.03 eV, or once they are under 0.35 eV/Å and two steps have gained under 0.03 eV.", "check_against_measurements": {"summary": "This method failed its comparison with measurements on such contacts. Against 8 published barriers of cleanly laid or reacted contacts on bare 6H-SiC, it was 0.39 eV off (root mean square), and 0.18 eV too high on average. Seven more, on oxygen-covered 3C-SiC, were 0.71 eV too low. Over all 15, the difference between two contacts was 0.51 eV off, which is worse than the 0.41 eV of predicting none, and had the right sign in only 12 of 23 pairs that differ by 0.2 eV or more. Most compounds, and interface energies, are unchecked. The calculated gaps are 0.11 to 0.14 eV under the measured ones in Hara's thesis (Kyoto University). So these values are this method's, and aren't known to be a real contact's.", "properties": {}}, "notes": ["on this polar face the barrier is rough, as the potential's slope in the semiconductor's middle is followed in a straight line to the face", "every interface is clean and at 0 K; the search lets the outer 3 to 4 Å of each crystal mix, which for a reactive metal can take up most or all of the contact, as that may be only 11 Å thick", "the search is short and can miss the lowest arrangement, and the barriers have no image lowering or band bending", "the k-mesh is shifted to leave out the zone's centre, so states at a band's very edge aren't sampled; a negative barrier means that the Fermi level lies in the band, and its size is rough", "VASP supplied the band edges' small steps from the k-mesh to the true extrema, and the spin–orbit shift", "the search could add or remove outer atoms, so the element that meets the contact needn't be the one that usually ends this face"], "electron_barrier_eV": 0.89, "hole_barrier_eV": 2.02, "hse06_band_gap_eV": 2.91, "interface_energy_J_per_m2": 2.36, "interface_energy_with_no_reservoir_J_per_m2": 2.8, "values_are": "means over the cells", "cells_without_a_result": 0, "barrier_standard_error_eV": 0.14, "barrier_standard_error_is": "from the 0.27 eV by which such a contact's cells usually scatter", "chemical_potentials_against_the_elements_eV": {"Si": -0.36, "C": -0.36, "Mo": -0.25, "B": -0.49}, "cells": [{"contact_face": "(112)", "contact_strains_percent": [2.1, 0.8], "area_angstrom2": 73.8, "formula": "C72B25Mo48Si80", "electron_barrier_eV": 0.71, "hole_barrier_eV": 2.2, "interface_energy_J_per_m2": 2.4, "rough_electron_barrier_at_the_opposite_face_eV": 1.48, "k_mesh": [4, 4, 1], "largest_force_eV_per_angstrom": 0.056, "relaxation_settled": true, "thickest_mixed_layer_angstrom": 0.0, "contact_atoms": 73, "contact_atoms_over_3.6_angstrom_from_the_semiconductors": 46, "structure_from_the_learned_potential": {"lattice_angstrom": [[9.23, 0.0, 0.0], [-4.615, 7.993, 0.0], [-5.09, 1.541, 34.148]], "species": ["Mo", "Mo", "Mo", "Mo", "B", "B", "B", "B", "Mo", "Mo", "Mo", "Mo", "Mo", "Mo", "Mo", "Si", "Si", "Si", "Si", "Si", "Si", "Si", "Si", "C", "C", "C", "C", "C", "C", "C", "C", "C", "Si", "Si", "Si", "Si", "Si", "Si", "Si", "Si", "Si", "C", "C", "C", "C", "C", "C", "C", "C", "C", "Si", "Si", "Si", "Si", "Si", "Si", "Si", "Si", "Si", "C", "C", "C", "C", "C", "C", "C", "C", "C", "Si", "Si", "Si", "Si", "Si", "Si", "Si", "Si", "Si", "C", "C", "C", "C", "C", "C", "C", "C", "C", "Si", "Si", "Si", "Si", "Si", "Si", "Si", "Si", "Si", "C", "C", "C", "C", "C", "C", "C", "C", "C", "Si", "Si", "Si", "Si", "Si", "Si", "Si", "Si", "Si", "C", "C", "C", "C", "C", "C", "C", "C", "C", "Si", "Si", "Si", "Si", "Si", "Si", "Si", "Si", "Si", "C", "C", "C", "C", "C", "C", "C", "C", "C", "Si", "Si", "Si", "Si", "Si", "Si", "Si", "Si", "Si", "C", "C", "C", "C", "C", "C", "C", "C", "C", "Si", "Si", "Si", "Si", "Si", "Si", "Si", "Si", "Si", "Mo", "Mo", "Mo", "Mo", "Mo", "B", "B", "B", "B", "B", "Mo", "Mo", "Mo", "Mo", "B", "B", "B", "Mo", "B", "Mo", "Mo", "Mo", "Mo", "Mo", "Mo", "Mo", "B", "B", "B", "B", "Mo", "Mo", "Mo", "Mo", "Mo", "Mo", "Mo", "Mo", "B", "B", "B", "B", "Mo", "Mo", "Mo", "Mo", "Mo", "Mo", "Mo", "Mo", "B", "B", "B", "B", "Mo", "Mo", "Mo", "Mo"], "cartesian_positions_angstrom": [[-1.806, 4.898, -13.033], [0.523, 0.87, -12.898], [2.192, 5.915, -12.482], [4.552, 1.945, -12.478], [-0.042, 5.83, -11.901], [5.739, 3.836, -11.895], [3.374, 7.82, -11.849], [2.306, 1.879, -11.848], [7.423, 2.15, -11.763], [0.577, 3.529, -11.759], [-1.719, 7.607, -11.588], [5.044, 6.176, -11.582], [3.318, 3.916, -11.166], [1.105, 7.97, -11.167], [-1.65, 4.623, -10.165], [3.018, 6.623, -9.968], [3.52, 1.588, -9.946], [-0.35, 2.387, -9.751], [1.277, 4.669, -9.687], [6.107, 2.12, -9.683], [-0.248, 6.69, -9.598], [-2.89, 6.795, -9.587], [5.091, 4.427, -9.586], [3.073, 7.055, -8.009], [3.126, 1.751, -7.975], [-0.023, 1.812, -7.962], [6.174, 1.786, -7.83], [1.518, 4.44, -7.829], [-1.551, 4.467, -7.819], [-3.08, 7.116, -7.793], [-0.036, 7.077, -7.784], [4.65, 4.46, -7.769], [1.561, 2.646, -7.33], [9.192, 0.01, -7.342], [1.542, 7.971, -7.318], [3.079, 5.32, -7.25], [4.62, 2.661, -7.223], [-1.544, 2.71, -7.219], [3.08, 0.019, -7.212], [-0.031, 5.301, -7.163], [-3.047, 5.329, -7.143], [-0.019, 0.007, -5.407], [7.695, 2.668, -5.331], [6.156, 5.336, -5.284], [-1.541, 8.005, -5.331], [1.545, 2.649, -5.398], [-0.0, 5.321, -5.297], [1.545, 7.987, -5.389], [4.608, 2.659, -5.338], [3.074, 5.332, -5.354], [3.072, 7.109, -4.734], [6.157, 1.766, -4.727], [4.61, 4.442, -4.711], [-3.089, 7.12, -4.72], [0.002, 1.773, -4.737], [-1.537, 4.439, -4.692], [0.007, 7.108, -4.721], [3.072, 1.779, -4.714], [1.543, 4.43, -4.725], [3.077, 7.105, -2.831], [6.153, 1.776, -2.831], [4.615, 4.441, -2.831], [-3.077, 7.105, -2.831], [0.0, 1.776, -2.831], [-1.538, 4.441, -2.831], [0.0, 7.105, -2.831], [3.077, 1.776, -2.831], [1.538, 4.441, -2.831], [1.538, 6.217, -2.204], [4.615, 0.888, -2.204], [3.077, 3.553, -2.204], [4.615, 6.217, -2.204], [7.692, 0.888, -2.204], [6.153, 3.553, -2.204], [-1.538, 6.217, -2.204], [1.538, 0.888, -2.204], [0.0, 3.553, -2.204], [1.538, 6.217, -0.317], [4.615, 0.888, -0.317], [3.077, 3.553, -0.317], [4.615, 6.217, -0.317], [7.692, 0.888, -0.317], [6.153, 3.553, -0.317], [-1.538, 6.217, -0.317], [1.538, 0.888, -0.317], [0.0, 3.553, -0.317], [0.0, 0.0, 0.314], [7.692, 2.664, 0.314], [6.153, 5.329, 0.314], [-1.538, 7.993, 0.314], [1.538, 2.664, 0.314], [0.0, 5.329, 0.314], [1.538, 7.993, 0.314], [4.615, 2.664, 0.314], [3.077, 5.329, 0.314], [0.0, 0.0, 2.206], [7.692, 2.664, 2.206], [6.153, 5.329, 2.206], [-1.538, 7.993, 2.206], [1.538, 2.664, 2.206], [0.0, 5.329, 2.206], [1.538, 7.993, 2.206], [4.615, 2.664, 2.206], [3.077, 5.329, 2.206], [1.538, 6.217, 2.831], [4.615, 0.888, 2.831], [3.077, 3.553, 2.831], [4.615, 6.217, 2.831], [7.692, 0.888, 2.831], [6.153, 3.553, 2.831], [-1.538, 6.217, 2.831], [1.538, 0.888, 2.831], [0.0, 3.553, 2.831], [1.542, 6.214, 4.728], [4.615, 0.888, 4.719], [3.077, 3.557, 4.726], [4.611, 6.217, 4.721], [7.698, 0.888, 4.724], [6.154, 3.559, 4.722], [-1.543, 6.221, 4.723], [1.54, 0.883, 4.723], [-0.002, 3.552, 4.733], [3.08, 7.106, 5.351], [6.156, 1.778, 5.324], [4.616, 4.448, 5.349], [-3.089, 7.098, 5.349], [0.011, 1.769, 5.351], [-1.542, 4.452, 5.348], [0.002, 7.103, 5.336], [3.074, 1.78, 5.336], [1.537, 4.436, 5.353], [6.162, 1.785, 7.204], [3.076, 1.78, 7.226], [0.001, 7.106, 7.228], [-1.543, 4.462, 7.251], [4.613, 4.455, 7.251], [0.022, 1.763, 7.256], [-3.103, 7.091, 7.254], [3.078, 7.106, 7.256], [1.537, 4.431, 7.265], [-1.522, 2.67, 7.807], [-1.564, 7.986, 7.813], [4.623, 2.67, 7.821], [6.154, 0.02, 7.838], [0.007, 5.333, 7.866], [3.068, 5.328, 7.884], [1.554, 2.658, 7.899], [4.609, 7.984, 7.916], [6.141, 5.33, 7.921], [-1.49, 2.688, 9.666], [-1.589, 7.981, 9.664], [4.638, 2.677, 9.699], [6.154, 0.038, 9.708], [3.054, 5.317, 9.793], [0.022, 5.333, 9.8], [1.57, 2.667, 9.856], [4.609, 7.974, 9.866], [6.125, 5.335, 9.898], [-0.057, 7.162, 10.228], [6.206, 1.897, 10.336], [3.184, 1.711, 10.33], [-1.504, 4.412, 10.337], [-0.015, 1.808, 10.37], [3.03, 7.078, 10.4], [4.554, 4.392, 10.435], [1.55, 4.452, 10.514], [-3.031, 7.134, 10.586], [5.955, 0.164, 12.017], [8.844, 0.374, 12.346], [1.889, 1.966, 12.352], [-0.327, 5.833, 12.349], [6.425, 4.578, 12.4], [4.149, 4.5, 12.464], [6.977, 2.219, 12.562], [1.255, 4.234, 12.586], [3.67, 0.36, 12.59], [4.703, 6.151, 12.737], [4.727, 2.308, 13.057], [2.537, 6.067, 13.087], [-2.676, 7.208, 13.388], [-0.46, 3.16, 13.597], [3.065, 1.145, 14.249], [0.737, 5.116, 14.245], [4.271, 7.128, 14.307], [2.476, 3.509, 14.375], [6.542, 3.133, 14.263], [7.121, 0.828, 14.417], [0.143, 7.471, 14.43], [4.856, 4.857, 14.567], [0.731, 1.199, 14.996], [-1.582, 5.203, 15.011], [4.761, 2.253, 15.674], [2.424, 6.24, 15.693], [2.412, 2.317, 16.449], [0.093, 6.314, 16.494], [5.872, 4.341, 16.588], [8.168, 0.328, 16.493], [7.591, 2.641, 16.358], [5.302, 6.66, 16.392], [-1.621, 7.977, 16.349], [0.69, 3.959, 16.338], [5.889, 0.282, 17.071], [3.58, 4.268, 17.084], [0.666, 1.346, 17.698], [-1.627, 5.338, 17.722], [7.614, 1.281, 18.289], [5.316, 5.273, 18.284], [1.837, 3.298, 18.299], [-0.456, 7.298, 18.298], [3.553, 1.637, 18.425], [1.249, 5.635, 18.419], [3.574, 6.973, 18.425], [5.888, 2.964, 18.45], [-2.802, 7.356, 19.083], [-0.501, 3.351, 19.078], [5.809, 0.425, 19.8], [3.527, 4.384, 19.75], [3.486, 0.485, 20.57], [1.19, 4.483, 20.503], [6.92, 2.474, 20.581], [4.6, 6.462, 20.511], [8.643, 0.778, 20.378], [6.379, 4.763, 20.335], [-0.526, 6.137, 20.38], [1.768, 2.093, 20.332]]}, "structure_relaxed_in_r2scan": {"lattice_angstrom": [[9.23, 0.0, 0.0], [-4.615, 7.993, 0.0], [-5.11, 1.578, 34.168]], "species": ["Mo", "Mo", "Mo", "Mo", "B", "B", "B", "B", "Mo", "Mo", "Mo", "Mo", "Mo", "Mo", "Mo", "Si", "Si", "Si", "Si", "Si", "Si", "Si", "Si", "C", "C", "C", "C", "C", "C", "C", "C", "C", "Si", "Si", "Si", "Si", "Si", "Si", "Si", "Si", "Si", "C", "C", "C", "C", "C", "C", "C", "C", "C", "Si", "Si", "Si", "Si", "Si", "Si", "Si", "Si", "Si", "C", "C", "C", "C", "C", "C", "C", "C", "C", "Si", "Si", "Si", "Si", "Si", "Si", "Si", "Si", "Si", "C", "C", "C", "C", "C", "C", "C", "C", "C", "Si", "Si", "Si", "Si", "Si", "Si", "Si", "Si", "Si", "C", "C", "C", "C", "C", "C", "C", "C", "C", "Si", "Si", "Si", "Si", "Si", "Si", "Si", "Si", "Si", "C", "C", "C", "C", "C", "C", "C", "C", "C", "Si", "Si", "Si", "Si", "Si", "Si", "Si", "Si", "Si", "C", "C", "C", "C", "C", "C", "C", "C", "C", "Si", "Si", "Si", "Si", "Si", "Si", "Si", "Si", "Si", "C", "C", "C", "C", "C", "C", "C", "C", "C", "Si", "Si", "Si", "Si", "Si", "Si", "Si", "Si", "Si", "Mo", "Mo", "Mo", "Mo", "Mo", "B", "B", "B", "B", "B", "Mo", "Mo", "Mo", "Mo", "B", "B", "B", "Mo", "B", "Mo", "Mo", "Mo", "Mo", "Mo", "Mo", "Mo", "B", "B", "B", "B", "Mo", "Mo", "Mo", "Mo", "Mo", "Mo", "Mo", "Mo", "B", "B", "B", "B", "Mo", "Mo", "Mo", "Mo", "Mo", "Mo", "Mo", "Mo", "B", "B", "B", "B", "Mo", "Mo", "Mo", "Mo"], "cartesian_positions_angstrom": [[-1.751, 4.815, -13.043], [0.582, 0.786, -12.864], [2.225, 5.854, -12.488], [4.596, 1.889, -12.5], [-0.015, 5.76, -11.944], [5.78, 3.792, -11.928], [3.4, 7.764, -11.858], [2.363, 1.818, -11.825], [7.435, 2.121, -11.748], [0.615, 3.485, -11.727], [-1.679, 7.555, -11.578], [5.067, 6.136, -11.575], [3.338, 3.888, -11.22], [1.106, 7.924, -11.219], [-1.672, 4.631, -10.17], [3.043, 6.712, -9.949], [3.487, 1.606, -9.932], [-0.328, 2.36, -9.752], [1.306, 4.683, -9.698], [6.094, 2.046, -9.695], [-0.232, 6.687, -9.586], [-2.892, 6.79, -9.585], [5.079, 4.398, -9.582], [3.086, 7.06, -7.995], [3.119, 1.741, -7.971], [-0.022, 1.81, -7.955], [6.173, 1.786, -7.834], [1.524, 4.452, -7.839], [-1.546, 4.454, -7.83], [-3.075, 7.109, -7.791], [-0.033, 7.074, -7.779], [4.654, 4.453, -7.769], [1.558, 2.651, -7.334], [9.202, 0.01, -7.331], [1.544, 7.971, -7.311], [3.087, 5.322, -7.25], [4.621, 2.655, -7.223], [-1.54, 2.701, -7.223], [3.08, 0.01, -7.209], [-0.03, 5.297, -7.171], [-3.042, 5.323, -7.152], [-0.015, 0.007, -5.394], [7.695, 2.666, -5.329], [6.158, 5.334, -5.285], [-1.54, 8.002, -5.325], [1.548, 2.652, -5.394], [-0.0, 5.318, -5.299], [1.545, 7.985, -5.381], [4.609, 2.657, -5.335], [3.077, 5.332, -5.349], [3.075, 7.108, -4.735], [6.158, 1.765, -4.73], [4.613, 4.44, -4.715], [-3.086, 7.116, -4.722], [0.004, 1.773, -4.739], [-1.537, 4.437, -4.697], [0.006, 7.104, -4.723], [3.072, 1.777, -4.717], [1.544, 4.431, -4.728], [3.077, 7.105, -2.831], [6.153, 1.776, -2.831], [4.615, 4.441, -2.831], [-3.077, 7.105, -2.831], [0.0, 1.776, -2.831], [-1.538, 4.441, -2.831], [0.0, 7.105, -2.831], [3.077, 1.776, -2.831], [1.538, 4.441, -2.831], [1.538, 6.217, -2.204], [4.615, 0.888, -2.204], [3.077, 3.553, -2.204], [4.615, 6.217, -2.204], [7.692, 0.888, -2.204], [6.153, 3.553, -2.204], [-1.538, 6.217, -2.204], [1.538, 0.888, -2.204], [0.0, 3.553, -2.204], [1.538, 6.217, -0.317], [4.615, 0.888, -0.317], [3.077, 3.553, -0.317], [4.615, 6.217, -0.317], [7.692, 0.888, -0.317], [6.153, 3.553, -0.317], [-1.538, 6.217, -0.317], [1.538, 0.888, -0.317], [0.0, 3.553, -0.317], [0.0, 0.0, 0.314], [7.692, 2.664, 0.314], [6.153, 5.329, 0.314], [-1.538, 7.993, 0.314], [1.538, 2.664, 0.314], [0.0, 5.329, 0.314], [1.538, 7.993, 0.314], [4.615, 2.664, 0.314], [3.077, 5.329, 0.314], [0.0, 0.0, 2.206], [7.692, 2.664, 2.206], [6.153, 5.329, 2.206], [-1.538, 7.993, 2.206], [1.538, 2.664, 2.206], [0.0, 5.329, 2.206], [1.538, 7.993, 2.206], [4.615, 2.664, 2.206], [3.077, 5.329, 2.206], [1.538, 6.217, 2.831], [4.615, 0.888, 2.831], [3.077, 3.553, 2.831], [4.615, 6.217, 2.831], [7.692, 0.888, 2.831], [6.153, 3.553, 2.831], [-1.538, 6.217, 2.831], [1.538, 0.888, 2.831], [0.0, 3.553, 2.831], [1.539, 6.215, 4.726], [4.615, 0.889, 4.719], [3.076, 3.556, 4.724], [4.611, 6.219, 4.721], [7.695, 0.887, 4.722], [6.151, 3.56, 4.721], [-1.543, 6.221, 4.722], [1.54, 0.884, 4.721], [-0.003, 3.552, 4.73], [3.077, 7.106, 5.355], [6.155, 1.78, 5.331], [4.612, 4.448, 5.352], [-3.087, 7.102, 5.351], [0.008, 1.77, 5.351], [-1.544, 4.451, 5.351], [0.0, 7.104, 5.342], [3.075, 1.78, 5.342], [1.535, 4.438, 5.354], [6.162, 1.784, 7.208], [3.082, 1.779, 7.229], [-0.0, 7.106, 7.233], [-1.544, 4.458, 7.247], [4.608, 4.45, 7.246], [0.015, 1.761, 7.248], [-3.095, 7.095, 7.249], [3.072, 7.108, 7.257], [1.533, 4.432, 7.255], [-1.524, 2.669, 7.826], [-1.56, 7.99, 7.835], [4.629, 2.67, 7.846], [6.15, 0.023, 7.855], [0.002, 5.33, 7.871], [3.062, 5.326, 7.889], [1.55, 2.656, 7.886], [4.611, 7.981, 7.912], [6.138, 5.33, 7.912], [-1.482, 2.689, 9.682], [-1.572, 7.99, 9.689], [4.658, 2.684, 9.725], [6.152, 0.047, 9.728], [3.048, 5.314, 9.784], [0.02, 5.326, 9.797], [1.573, 2.662, 9.815], [4.621, 7.963, 9.847], [6.128, 5.345, 9.855], [-0.046, 7.153, 10.247], [6.226, 1.9, 10.394], [3.185, 1.732, 10.353], [-1.513, 4.42, 10.369], [-0.001, 1.798, 10.375], [3.041, 7.072, 10.406], [4.562, 4.417, 10.447], [1.549, 4.428, 10.523], [-3.02, 7.128, 10.598], [6.005, 0.101, 12.031], [8.861, 0.386, 12.388], [1.936, 1.917, 12.435], [-0.298, 5.822, 12.411], [6.507, 4.5, 12.503], [4.212, 4.475, 12.461], [6.962, 2.197, 12.572], [1.304, 4.204, 12.594], [3.714, 0.323, 12.637], [4.743, 6.143, 12.75], [4.725, 2.273, 13.133], [2.575, 6.06, 13.158], [-2.666, 7.209, 13.464], [-0.445, 3.127, 13.606], [3.09, 1.092, 14.294], [0.753, 5.073, 14.228], [4.316, 7.109, 14.348], [2.487, 3.471, 14.424], [6.574, 3.087, 14.294], [7.16, 0.827, 14.434], [0.155, 7.465, 14.448], [4.865, 4.82, 14.573], [0.762, 1.183, 15.057], [-1.541, 5.184, 15.068], [4.778, 2.223, 15.726], [2.447, 6.225, 15.727], [2.43, 2.317, 16.529], [0.092, 6.309, 16.548], [5.905, 4.311, 16.592], [8.189, 0.316, 16.539], [7.618, 2.598, 16.369], [5.326, 6.631, 16.426], [-1.594, 7.96, 16.386], [0.721, 3.964, 16.357], [5.914, 0.239, 17.093], [3.612, 4.264, 17.114], [0.686, 1.316, 17.74], [-1.624, 5.311, 17.759], [7.633, 1.252, 18.293], [5.325, 5.258, 18.33], [1.871, 3.26, 18.287], [-0.432, 7.256, 18.304], [3.58, 1.615, 18.473], [1.255, 5.591, 18.444], [3.6, 6.948, 18.454], [5.914, 2.953, 18.472], [-2.782, 7.331, 19.114], [-0.474, 3.336, 19.092], [5.835, 0.389, 19.807], [3.552, 4.336, 19.777], [3.519, 0.477, 20.615], [1.211, 4.454, 20.519], [6.927, 2.436, 20.61], [4.629, 6.42, 20.532], [8.645, 0.743, 20.397], [6.39, 4.701, 20.365], [-0.5, 6.127, 20.412], [1.821, 2.071, 20.348]]}}, {"contact_face": "(110)", "contact_strains_percent": [3.9, -1.1], "area_angstrom2": 57.4, "formula": "C63B18Mo41Si71", "electron_barrier_eV": 0.95, "hole_barrier_eV": 1.96, "interface_energy_J_per_m2": 2.29, "rough_electron_barrier_at_the_opposite_face_eV": 1.17, "k_mesh": [4, 4, 1], "largest_force_eV_per_angstrom": 0.321, "relaxation_settled": true, "thickest_mixed_layer_angstrom": 0.4, "contact_atoms": 59, "contact_atoms_over_3.6_angstrom_from_the_semiconductors": 39, "structure_from_the_learned_potential": {"lattice_angstrom": [[-1.538, 7.993, 0.0], [-6.153, -5.329, 0.0], [2.651, 1.827, 37.936]], "species": ["Mo", "Mo", "Mo", "B", "B", "B", "B", "B", "B", "Mo", "Mo", "Mo", "Mo", "Mo", "Mo", "Mo", "Mo", "Mo", "Si", "Si", "Si", "Si", "Si", "Si", "Si", "C", "C", "C", "C", "C", "C", "C", "Si", "Si", "Si", "Si", "Si", "Si", "Si", "C", "C", "C", "C", "C", "C", "C", "Si", "Si", "Si", "Si", "Si", "Si", "Si", "C", "C", "C", "C", "C", "C", "C", "Si", "Si", "Si", "Si", "Si", "Si", "Si", "C", "C", "C", "C", "C", "C", "C", "Si", "Si", "Si", "Si", "Si", "Si", "Si", "C", "C", "C", "C", "C", "C", "C", "Si", "Si", "Si", "Si", "Si", "Si", "Si", "C", "C", "C", "C", "C", "C", "C", "Si", "Si", "Si", "Si", "Si", "Si", "Si", "C", "C", "C", "C", "C", "C", "C", "Si", "Si", "Si", "Si", "Si", "Si", "Si", "C", "C", "C", "C", "C", "C", "C", "Si", "Si", "Si", "Si", "Si", "Si", "Si", "C", "C", "C", "C", "C", "C", "C", "Si", "Si", "Si", "Si", "Si", "Si", "Si", "Mo", "Mo", "Mo", "Mo", "Mo", "Si", "Mo", "Mo", "Mo", "B", "B", "B", "B", "B", "B", "Mo", "Mo", "Mo", "Mo", "Mo", "Mo", "Mo", "Mo", "Mo", "Mo", "Mo", "Mo", "B", "B", "B", "B", "B", "B", "Mo", "Mo", "Mo", "Mo", "Mo", "Mo", "Mo", "Mo", "Mo"], "cartesian_positions_angstrom": [[-3.026, 2.724, -16.531], [-1.568, 7.086, -16.52], [-4.618, -1.756, -16.494], [-5.547, -3.947, -15.922], [-2.283, -1.485, -15.916], [-4.025, 0.664, -15.904], [-5.304, 2.067, -15.884], [-0.612, 2.866, -15.886], [-2.504, 5.014, -15.863], [-1.644, 0.826, -15.253], [-4.722, 4.364, -15.234], [-6.184, -0.031, -15.191], [-3.73, -0.699, -14.053], [-1.84, 3.594, -14.043], [-6.807, 2.44, -14.036], [-4.063, 2.019, -13.958], [-5.527, -2.897, -13.923], [-2.866, 6.142, -13.905], [-1.372, 0.933, -12.668], [-5.74, 3.593, -12.207], [-3.354, 3.891, -12.21], [-3.282, -2.182, -12.207], [-6.137, -1.385, -12.176], [-1.216, 6.001, -12.178], [-4.969, 0.709, -12.177], [-1.528, 0.89, -10.615], [-3.082, 3.603, -10.353], [-6.112, 3.522, -10.347], [-3.128, -1.804, -10.349], [-6.154, -1.759, -10.335], [-4.629, 0.881, -10.338], [-1.525, 6.206, -10.337], [-3.062, 1.784, -9.864], [-1.555, -0.885, -9.864], [-6.148, -3.566, -9.85], [-1.541, 4.443, -9.704], [-4.622, -0.889, -9.7], [-6.152, 1.77, -9.7], [-4.618, 4.439, -9.664], [-3.062, 1.771, -7.933], [-1.543, -0.874, -7.932], [-6.163, -3.563, -7.926], [-1.541, 4.444, -7.839], [-4.62, -0.891, -7.836], [-6.151, 1.773, -7.836], [-4.616, 4.439, -7.817], [-1.538, 2.655, -7.254], [-3.07, 0.005, -7.255], [-0.01, 0.003, -7.253], [-4.6, 2.653, -7.231], [-3.078, 5.347, -7.232], [-4.631, -2.673, -7.228], [-6.156, -0.001, -7.206], [-4.624, -2.669, -5.34], [-6.155, -0.001, -5.327], [-3.074, 0.002, -5.355], [-4.608, 2.659, -5.342], [-0.005, 0.002, -5.354], [-1.54, 2.66, -5.355], [-3.078, 5.338, -5.343], [-6.158, -3.554, -4.718], [-1.541, 4.439, -4.719], [-4.613, -0.889, -4.719], [-6.155, 1.779, -4.719], [-1.539, -0.884, -4.718], [-3.074, 1.773, -4.718], [-4.616, 4.441, -4.721], [-6.153, -3.553, -2.831], [-1.538, 4.441, -2.831], [-4.615, -0.888, -2.831], [-6.153, 1.776, -2.831], [-1.538, -0.888, -2.831], [-3.077, 1.776, -2.831], [-4.615, 4.441, -2.831], [-1.538, 0.888, -2.204], [-3.077, 3.553, -2.204], [-6.153, -1.776, -2.204], [-1.538, 6.217, -2.204], [-3.077, -1.776, -2.204], [-4.615, 0.888, -2.204], [-6.153, 3.553, -2.204], [-1.538, 0.888, -0.317], [-3.077, 3.553, -0.317], [-6.153, -1.776, -0.317], [-1.538, 6.217, -0.317], [-3.077, -1.776, -0.317], [-4.615, 0.888, -0.317], [-6.153, 3.553, -0.317], [-4.615, -2.664, 0.314], [-6.153, 0.0, 0.314], [-3.077, 0.0, 0.314], [-4.615, 2.664, 0.314], [0.0, 0.0, 0.314], [-1.538, 2.664, 0.314], [-3.077, 5.329, 0.314], [-4.615, -2.664, 2.206], [-6.153, 0.0, 2.206], [-3.077, 0.0, 2.206], [-4.615, 2.664, 2.206], [0.0, 0.0, 2.206], [-1.538, 2.664, 2.206], [-3.077, 5.329, 2.206], [-1.538, 0.888, 2.831], [-3.077, 3.553, 2.831], [-6.153, -1.776, 2.831], [-1.538, 6.217, 2.831], [-3.077, -1.776, 2.831], [-4.615, 0.888, 2.831], [-6.153, 3.553, 2.831], [-1.528, 0.889, 4.731], [-3.085, 3.556, 4.717], [-6.158, -1.784, 4.731], [-1.536, 6.208, 4.717], [-3.069, -1.769, 4.717], [-4.615, 0.888, 4.72], [-6.158, 3.561, 4.731], [-6.153, -3.552, 5.382], [-1.55, 4.43, 5.348], [-4.614, -0.895, 5.333], [-6.16, 1.779, 5.334], [-1.522, -0.893, 5.347], [-3.071, 1.78, 5.333], [-4.618, 4.457, 5.346], [-3.071, 1.787, 7.214], [-4.61, -0.896, 7.215], [-6.165, 1.779, 7.216], [-4.62, 4.472, 7.242], [-1.51, -0.896, 7.244], [-1.561, 4.422, 7.245], [-6.154, -3.55, 7.331], [-4.622, 2.683, 7.792], [-3.059, -0.0, 7.794], [-6.164, -0.013, 7.797], [-3.076, 5.332, 7.898], [-4.603, -2.642, 7.92], [-7.68, 2.647, 7.922], [-1.565, 2.665, 7.925], [-4.633, 2.696, 9.63], [-3.04, -0.004, 9.633], [-6.171, -0.03, 9.639], [-3.075, 5.332, 9.834], [-4.597, -2.629, 9.893], [-1.58, 2.658, 9.897], [-7.672, 2.638, 9.902], [-6.012, 1.688, 10.319], [-4.603, -0.722, 10.323], [-3.246, 1.686, 10.331], [-6.15, -3.544, 10.423], [-4.598, 4.379, 10.455], [-1.495, 4.483, 10.46], [-1.597, -0.869, 10.467], [-3.102, 5.305, 12.36], [-2.372, 2.686, 12.361], [-7.259, 1.906, 12.392], [-4.183, -1.952, 12.385], [-4.635, 0.863, 12.539], [-6.157, -3.575, 12.842], [-5.006, 3.564, 13.561], [-2.018, 0.049, 13.553], [-6.589, -0.783, 13.582], [-2.89, -2.049, 14.258], [-2.659, 3.891, 14.266], [-4.174, -0.618, 14.268], [-6.025, 1.518, 14.288], [-1.411, 2.43, 14.347], [-7.236, 2.941, 14.359], [-2.08, 6.18, 14.879], [-3.611, 1.762, 14.89], [-5.115, -2.672, 14.939], [-6.12, 2.669, 16.299], [-3.041, -0.874, 16.274], [-1.513, 3.581, 16.288], [-5.594, 0.026, 16.138], [-4.073, 4.456, 16.128], [-0.998, 0.908, 16.118], [-1.969, 6.284, 17.534], [-5.04, -2.599, 17.554], [-3.497, 1.843, 17.54], [-4.451, -0.252, 18.162], [-2.922, 4.185, 18.156], [-6.003, -4.695, 18.155], [-2.635, -2.361, 18.154], [-1.106, 2.083, 18.151], [-5.705, 1.19, 18.17], [-2.058, -0.015, 18.785], [-6.67, -0.896, 18.785], [-5.133, 3.532, 18.792], [-4.571, 0.9, 20.199], [-3.032, 5.348, 20.186], [-6.128, -3.519, 20.174], [-4.032, -1.744, 20.026], [-2.504, 2.716, 20.042], [-7.128, 1.822, 20.036]]}, "structure_relaxed_in_r2scan": {"lattice_angstrom": [[-1.538, 7.993, 0.0], [-6.153, -5.329, 0.0], [2.635, 1.781, 38.005]], "species": ["Mo", "Mo", "Mo", "B", "B", "B", "B", "B", "B", "Mo", "Mo", "Mo", "Mo", "Mo", "Mo", "Mo", "Mo", "Mo", "Si", "Si", "Si", "Si", "Si", "Si", "Si", "C", "C", "C", "C", "C", "C", "C", "Si", "Si", "Si", "Si", "Si", "Si", "Si", "C", "C", "C", "C", "C", "C", "C", "Si", "Si", "Si", "Si", "Si", "Si", "Si", "C", "C", "C", "C", "C", "C", "C", "Si", "Si", "Si", "Si", "Si", "Si", "Si", "C", "C", "C", "C", "C", "C", "C", "Si", "Si", "Si", "Si", "Si", "Si", "Si", "C", "C", "C", "C", "C", "C", "C", "Si", "Si", "Si", "Si", "Si", "Si", "Si", "C", "C", "C", "C", "C", "C", "C", "Si", "Si", "Si", "Si", "Si", "Si", "Si", "C", "C", "C", "C", "C", "C", "C", "Si", "Si", "Si", "Si", "Si", "Si", "Si", "C", "C", "C", "C", "C", "C", "C", "Si", "Si", "Si", "Si", "Si", "Si", "Si", "C", "C", "C", "C", "C", "C", "C", "Si", "Si", "Si", "Si", "Si", "Si", "Si", "Mo", "Mo", "Mo", "Mo", "Mo", "Si", "Mo", "Mo", "Mo", "B", "B", "B", "B", "B", "B", "Mo", "Mo", "Mo", "Mo", "Mo", "Mo", "Mo", "Mo", "Mo", "Mo", "Mo", "Mo", "B", "B", "B", "B", "B", "B", "Mo", "Mo", "Mo", "Mo", "Mo", "Mo", "Mo", "Mo", "Mo"], "cartesian_positions_angstrom": [[-3.038, 2.745, -16.508], [-1.583, 7.134, -16.511], [-4.618, -1.722, -16.516], [-5.574, -3.904, -15.913], [-2.28, -1.462, -15.895], [-4.021, 0.668, -15.887], [-5.33, 2.076, -15.855], [-0.63, 2.89, -15.859], [-2.506, 5.05, -15.864], [-1.645, 0.828, -15.27], [-4.722, 4.404, -15.252], [-6.178, -0.066, -15.238], [-3.753, -0.698, -14.018], [-1.849, 3.604, -14.024], [-6.82, 2.418, -14.023], [-4.026, 2.042, -13.951], [-5.513, -2.929, -13.904], [-2.873, 6.166, -13.903], [-1.433, 0.995, -12.647], [-5.738, 3.578, -12.209], [-3.353, 3.89, -12.19], [-3.258, -2.182, -12.189], [-6.119, -1.375, -12.188], [-1.221, 5.994, -12.184], [-4.965, 0.735, -12.193], [-1.533, 0.895, -10.605], [-3.084, 3.599, -10.342], [-6.109, 3.526, -10.347], [-3.126, -1.806, -10.339], [-6.151, -1.753, -10.342], [-4.636, 0.878, -10.343], [-1.523, 6.204, -10.339], [-3.065, 1.782, -9.857], [-1.552, -0.879, -9.864], [-6.15, -3.565, -9.854], [-1.539, 4.444, -9.707], [-4.622, -0.888, -9.704], [-6.152, 1.771, -9.704], [-4.618, 4.438, -9.66], [-3.065, 1.769, -7.923], [-1.542, -0.877, -7.926], [-6.161, -3.561, -7.922], [-1.54, 4.44, -7.838], [-4.617, -0.891, -7.835], [-6.152, 1.774, -7.836], [-4.616, 4.438, -7.81], [-1.538, 2.652, -7.255], [-3.068, 0.003, -7.254], [-0.009, 0.003, -7.256], [-4.601, 2.652, -7.232], [-3.076, 5.345, -7.235], [-4.63, -2.673, -7.231], [-6.154, -0.002, -7.213], [-4.624, -2.67, -5.34], [-6.154, -0.001, -5.33], [-3.073, -0.0, -5.352], [-4.606, 2.657, -5.34], [-0.003, 0.001, -5.353], [-1.539, 2.659, -5.353], [-3.075, 5.338, -5.342], [-6.158, -3.556, -4.719], [-1.54, 4.439, -4.721], [-4.613, -0.89, -4.72], [-6.154, 1.777, -4.72], [-1.537, -0.884, -4.719], [-3.072, 1.772, -4.719], [-4.614, 4.44, -4.723], [-6.153, -3.553, -2.831], [-1.538, 4.441, -2.831], [-4.615, -0.888, -2.831], [-6.153, 1.776, -2.831], [-1.538, -0.888, -2.831], [-3.077, 1.776, -2.831], [-4.615, 4.441, -2.831], [-1.538, 0.888, -2.204], [-3.077, 3.553, -2.204], [-6.153, -1.776, -2.204], [-1.538, 6.217, -2.204], [-3.077, -1.776, -2.204], [-4.615, 0.888, -2.204], [-6.153, 3.553, -2.204], [-1.538, 0.888, -0.317], [-3.077, 3.553, -0.317], [-6.153, -1.776, -0.317], [-1.538, 6.217, -0.317], [-3.077, -1.776, -0.317], [-4.615, 0.888, -0.317], [-6.153, 3.553, -0.317], [-4.615, -2.664, 0.314], [-6.153, 0.0, 0.314], [-3.077, 0.0, 0.314], [-4.615, 2.664, 0.314], [0.0, 0.0, 0.314], [-1.538, 2.664, 0.314], [-3.077, 5.329, 0.314], [-4.615, -2.664, 2.206], [-6.153, 0.0, 2.206], [-3.077, 0.0, 2.206], [-4.615, 2.664, 2.206], [0.0, 0.0, 2.206], [-1.538, 2.664, 2.206], [-3.077, 5.329, 2.206], [-1.538, 0.888, 2.831], [-3.077, 3.553, 2.831], [-6.153, -1.776, 2.831], [-1.538, 6.217, 2.831], [-3.077, -1.776, 2.831], [-4.615, 0.888, 2.831], [-6.153, 3.553, 2.831], [-1.527, 0.892, 4.724], [-3.079, 3.553, 4.71], [-6.147, -1.785, 4.725], [-1.53, 6.208, 4.711], [-3.066, -1.771, 4.711], [-4.61, 0.889, 4.722], [-6.157, 3.555, 4.724], [-6.149, -3.554, 5.379], [-1.538, 4.427, 5.336], [-4.606, -0.894, 5.34], [-6.154, 1.776, 5.341], [-1.518, -0.887, 5.335], [-3.066, 1.781, 5.34], [-4.618, 4.449, 5.331], [-3.063, 1.785, 7.223], [-4.599, -0.896, 7.221], [-6.152, 1.773, 7.223], [-4.619, 4.456, 7.207], [-1.504, -0.886, 7.216], [-1.539, 4.419, 7.218], [-6.145, -3.553, 7.322], [-4.611, 2.681, 7.815], [-3.047, -0.002, 7.814], [-6.155, -0.016, 7.818], [-3.071, 5.326, 7.82], [-4.586, -2.651, 7.91], [-7.671, 2.643, 7.919], [-1.552, 2.669, 7.926], [-4.603, 2.7, 9.661], [-3.026, -0.016, 9.66], [-6.171, -0.028, 9.668], [-3.068, 5.328, 9.67], [-4.57, -2.645, 9.87], [-1.553, 2.666, 9.904], [-7.657, 2.642, 9.892], [-6.0, 1.702, 10.364], [-4.6, -0.752, 10.351], [-3.201, 1.684, 10.378], [-6.121, -3.539, 10.437], [-4.518, 4.42, 10.469], [-1.562, 4.522, 10.467], [-1.574, -0.944, 10.444], [-3.059, 5.392, 12.602], [-2.458, 2.77, 12.496], [-7.382, 1.891, 12.447], [-4.154, -1.895, 12.521], [-4.677, 0.841, 12.583], [-6.197, -3.537, 12.853], [-5.069, 3.546, 13.66], [-2.075, 0.119, 13.688], [-6.64, -0.813, 13.663], [-2.941, -2.021, 14.385], [-2.7, 3.865, 14.428], [-4.222, -0.598, 14.37], [-6.095, 1.509, 14.316], [-1.456, 2.407, 14.429], [-7.303, 2.964, 14.408], [-2.123, 6.18, 15.015], [-3.683, 1.744, 14.991], [-5.177, -2.677, 15.006], [-6.171, 2.653, 16.37], [-3.1, -0.897, 16.371], [-1.574, 3.549, 16.384], [-5.64, 0.039, 16.186], [-4.123, 4.452, 16.213], [-1.033, 0.904, 16.206], [-2.003, 6.27, 17.65], [-5.074, -2.591, 17.652], [-3.538, 1.831, 17.644], [-4.494, -0.252, 18.241], [-2.964, 4.165, 18.243], [-6.033, -4.712, 18.227], [-2.674, -2.374, 18.25], [-1.142, 2.073, 18.244], [-5.747, 1.183, 18.257], [-2.097, -0.015, 18.848], [-6.695, -0.913, 18.857], [-5.185, 3.52, 18.859], [-4.624, 0.874, 20.307], [-3.072, 5.317, 20.282], [-6.168, -3.55, 20.256], [-4.043, -1.741, 20.105], [-2.524, 2.703, 20.126], [-7.161, 1.818, 20.121]]}}, {"contact_face": "(301)", "contact_strains_percent": [0.6, -3.8], "area_angstrom2": 41.0, "formula": "C45B15Mo30Si49", "electron_barrier_eV": 0.91, "hole_barrier_eV": 2.0, "interface_energy_J_per_m2": 2.48, "rough_electron_barrier_at_the_opposite_face_eV": 1.43, "k_mesh": [6, 4, 1], "largest_force_eV_per_angstrom": 0.082, "relaxation_settled": true, "thickest_mixed_layer_angstrom": 1.1, "contact_atoms": 45, "contact_atoms_over_3.6_angstrom_from_the_semiconductors": 28, "structure_from_the_learned_potential": {"lattice_angstrom": [[0.0, 5.329, 0.0], [-7.692, -2.664, 0.0], [2.219, 0.745, 37.517]], "species": ["B", "Mo", "Mo", "B", "Mo", "Mo", "B", "Mo", "Mo", "Si", "Mo", "Si", "Si", "Si", "Mo", "C", "C", "C", "C", "C", "Si", "Si", "Si", "Si", "Si", "C", "C", "C", "C", "C", "Si", "Si", "Si", "Si", "Si", "C", "C", "C", "C", "C", "Si", "Si", "Si", "Si", "Si", "C", "C", "C", "C", "C", "Si", "Si", "Si", "Si", "Si", "C", "C", "C", "C", "C", "Si", "Si", "Si", "Si", "Si", "C", "C", "C", "C", "C", "Si", "Si", "Si", "Si", "Si", "C", "C", "C", "C", "C", "Si", "Si", "Si", "Si", "Si", "C", "C", "C", "C", "C", "Si", "Si", "Si", "Si", "Si", "C", "C", "C", "C", "C", "Si", "Si", "Si", "Si", "Si", "B", "Mo", "B", "Mo", "B", "Mo", "Mo", "B", "Mo", "Mo", "B", "Mo", "Mo", "B", "Mo", "Mo", "B", "Mo", "Mo", "B", "Mo", "Mo", "B", "Mo", "Mo", "B", "Mo", "Mo", "B", "Mo", "Mo", "B", "Mo", "Mo"], "cartesian_positions_angstrom": [[-2.998, 3.114, -16.054], [-6.971, -0.402, -15.65], [-1.759, 1.258, -15.51], [-5.712, 3.13, -15.068], [-4.06, -0.493, -14.844], [-1.409, 3.988, -14.402], [-7.511, -2.216, -14.317], [-3.801, 2.31, -13.996], [-6.249, 1.275, -13.856], [-2.203, 0.779, -13.053], [-5.88, -1.352, -12.902], [-0.187, 2.823, -12.331], [-3.172, 3.884, -12.266], [-4.491, 0.701, -12.19], [-0.209, 0.127, -11.972], [-6.202, -1.769, -10.476], [-0.057, 3.574, -10.43], [-3.079, 3.568, -10.386], [-4.59, 0.891, -10.341], [-1.494, 0.854, -10.266], [-6.147, 1.786, -9.82], [-4.66, -0.911, -9.794], [-3.033, 1.768, -9.789], [-0.004, 1.799, -9.729], [-1.572, 4.438, -9.694], [-6.16, 1.78, -7.907], [-4.628, -0.896, -7.894], [-3.07, 1.778, -7.881], [-7.679, -0.873, -7.848], [-1.542, 4.424, -7.828], [-4.617, 2.662, -7.256], [-3.088, -0.001, -7.244], [-6.146, 0.008, -7.24], [-7.688, -2.664, -7.239], [-1.54, 2.654, -7.216], [-6.151, 0.005, -5.345], [-3.082, -0.001, -5.348], [-4.617, 2.664, -5.355], [0.001, -0.001, -5.346], [-1.54, 2.658, -5.331], [0.003, 1.776, -4.719], [-4.617, -0.889, -4.721], [-6.152, 1.778, -4.72], [-1.54, 4.44, -4.721], [-3.082, 1.774, -4.719], [0.0, 1.776, -2.831], [-4.615, -0.888, -2.831], [-6.153, 1.776, -2.831], [-1.538, 4.441, -2.831], [-3.077, 1.776, -2.831], [-1.538, 0.888, -2.204], [-6.153, -1.776, -2.204], [0.0, 3.553, -2.204], [-3.077, 3.553, -2.204], [-4.615, 0.888, -2.204], [-1.538, 0.888, -0.317], [-6.153, -1.776, -0.317], [0.0, 3.553, -0.317], [-3.077, 3.553, -0.317], [-4.615, 0.888, -0.317], [-6.153, 0.0, 0.314], [-3.077, 0.0, 0.314], [-4.615, 2.664, 0.314], [0.0, 0.0, 0.314], [-1.538, 2.664, 0.314], [-6.153, 0.0, 2.206], [-3.077, 0.0, 2.206], [-4.615, 2.664, 2.206], [0.0, 0.0, 2.206], [-1.538, 2.664, 2.206], [-1.538, 0.888, 2.831], [-6.153, -1.776, 2.831], [0.0, 3.553, 2.831], [-3.077, 3.553, 2.831], [-4.615, 0.888, 2.831], [-1.534, 0.888, 4.724], [-6.152, -1.774, 4.724], [-0.004, 3.552, 4.72], [-3.08, 3.55, 4.726], [-4.613, 0.89, 4.719], [0.003, 1.78, 5.351], [-4.615, -0.881, 5.348], [-6.156, 1.773, 5.335], [-1.544, 4.44, 5.347], [-3.072, 1.77, 5.35], [-6.16, 1.773, 7.219], [-1.547, 4.439, 7.24], [-4.612, -0.872, 7.247], [-7.685, -0.879, 7.251], [-3.071, 1.766, 7.249], [-4.623, 2.666, 7.818], [-0.005, 5.325, 7.846], [-6.149, 0.016, 7.88], [-1.54, 2.669, 7.876], [-3.068, -0.008, 7.904], [-4.64, 2.666, 9.671], [-0.005, 5.323, 9.723], [-1.549, 2.664, 9.778], [-6.159, 0.016, 9.815], [-3.062, -0.003, 9.85], [-0.025, 1.752, 10.356], [-4.629, -0.946, 10.362], [-3.128, 1.823, 10.379], [-6.159, 1.86, 10.397], [-1.475, 4.416, 10.468], [-7.596, -1.281, 12.304], [-5.944, 0.25, 12.297], [-3.264, 1.909, 12.36], [-3.172, -0.386, 12.377], [-1.639, 1.317, 12.917], [-5.508, 3.013, 13.065], [-0.396, 4.743, 13.288], [-4.228, 1.208, 13.711], [-2.616, 3.02, 14.142], [-7.704, -0.454, 14.269], [-6.068, 1.241, 14.401], [-4.819, -0.616, 14.978], [-2.279, 0.38, 14.989], [-0.993, 3.914, 15.525], [-4.473, 2.161, 15.867], [-7.054, -2.402, 15.807], [-2.884, 3.894, 16.267], [-6.723, 0.377, 16.669], [-1.562, 2.083, 16.826], [-5.457, -1.455, 17.228], [-1.238, 4.841, 17.65], [-3.845, 0.268, 17.559], [-7.299, -1.451, 17.956], [-3.534, 3.027, 18.398], [-6.027, 2.053, 18.542], [-2.231, 1.208, 18.978], [-5.709, -0.513, 19.378], [-0.592, 2.925, 19.316], [-4.094, 1.202, 19.7], [-0.264, 0.357, 20.168], [-2.791, -0.612, 20.277], [-6.704, 1.205, 20.804], [-2.489, 2.164, 21.069], [-5.097, 2.903, 21.059]]}, "structure_relaxed_in_r2scan": {"lattice_angstrom": [[0.0, 5.329, 0.0], [-7.692, -2.664, 0.0], [2.235, 0.708, 37.559]], "species": ["B", "Mo", "Mo", "B", "Mo", "Mo", "B", "Mo", "Mo", "Si", "Mo", "Si", "Si", "Si", "Mo", "C", "C", "C", "C", "C", "Si", "Si", "Si", "Si", "Si", "C", "C", "C", "C", "C", "Si", "Si", "Si", "Si", "Si", "C", "C", "C", "C", "C", "Si", "Si", "Si", "Si", "Si", "C", "C", "C", "C", "C", "Si", "Si", "Si", "Si", "Si", "C", "C", "C", "C", "C", "Si", "Si", "Si", "Si", "Si", "C", "C", "C", "C", "C", "Si", "Si", "Si", "Si", "Si", "C", "C", "C", "C", "C", "Si", "Si", "Si", "Si", "Si", "C", "C", "C", "C", "C", "Si", "Si", "Si", "Si", "Si", "C", "C", "C", "C", "C", "Si", "Si", "Si", "Si", "Si", "B", "Mo", "B", "Mo", "B", "Mo", "Mo", "B", "Mo", "Mo", "B", "Mo", "Mo", "B", "Mo", "Mo", "B", "Mo", "Mo", "B", "Mo", "Mo", "B", "Mo", "Mo", "B", "Mo", "Mo", "B", "Mo", "Mo", "B", "Mo", "Mo"], "cartesian_positions_angstrom": [[-2.981, 3.143, -16.06], [-6.972, -0.402, -15.662], [-1.748, 1.289, -15.53], [-5.708, 3.143, -15.087], [-4.042, -0.484, -14.828], [-1.415, 4.021, -14.38], [-7.52, -2.223, -14.31], [-3.801, 2.302, -14.04], [-6.252, 1.238, -13.871], [-2.211, 0.791, -13.066], [-5.877, -1.365, -12.933], [-0.211, 2.824, -12.335], [-3.173, 3.87, -12.268], [-4.506, 0.722, -12.184], [-0.218, 0.128, -12.014], [-6.192, -1.768, -10.468], [-0.053, 3.566, -10.438], [-3.077, 3.573, -10.392], [-4.59, 0.891, -10.338], [-1.492, 0.86, -10.266], [-6.146, 1.785, -9.818], [-4.654, -0.905, -9.787], [-3.033, 1.77, -9.785], [-0.003, 1.791, -9.729], [-1.566, 4.441, -9.699], [-6.16, 1.776, -7.902], [-4.625, -0.896, -7.886], [-3.07, 1.78, -7.879], [-7.68, -0.874, -7.845], [-1.542, 4.424, -7.829], [-4.616, 2.661, -7.256], [-3.084, -0.001, -7.246], [-6.148, 0.006, -7.239], [-7.688, -2.664, -7.24], [-1.54, 2.655, -7.217], [-6.149, 0.005, -5.343], [-3.081, -0.0, -5.348], [-4.617, 2.663, -5.353], [0.004, -0.001, -5.344], [-1.539, 2.658, -5.33], [0.003, 1.775, -4.719], [-4.616, -0.889, -4.722], [-6.151, 1.777, -4.719], [-1.539, 4.44, -4.722], [-3.08, 1.774, -4.72], [0.0, 1.776, -2.831], [-4.615, -0.888, -2.831], [-6.153, 1.776, -2.831], [-1.538, 4.441, -2.831], [-3.077, 1.776, -2.831], [-1.538, 0.888, -2.204], [-6.153, -1.776, -2.204], [0.0, 3.553, -2.204], [-3.077, 3.553, -2.204], [-4.615, 0.888, -2.204], [-1.538, 0.888, -0.317], [-6.153, -1.776, -0.317], [0.0, 3.553, -0.317], [-3.077, 3.553, -0.317], [-4.615, 0.888, -0.317], [-6.153, 0.0, 0.314], [-3.077, 0.0, 0.314], [-4.615, 2.664, 0.314], [0.0, 0.0, 0.314], [-1.538, 2.664, 0.314], [-6.153, 0.0, 2.206], [-3.077, 0.0, 2.206], [-4.615, 2.664, 2.206], [0.0, 0.0, 2.206], [-1.538, 2.664, 2.206], [-1.538, 0.888, 2.831], [-6.153, -1.776, 2.831], [0.0, 3.553, 2.831], [-3.077, 3.553, 2.831], [-4.615, 0.888, 2.831], [-1.535, 0.891, 4.723], [-6.153, -1.77, 4.723], [-0.004, 3.557, 4.717], [-3.079, 3.555, 4.725], [-4.614, 0.894, 4.717], [0.002, 1.786, 5.349], [-4.616, -0.875, 5.345], [-6.157, 1.778, 5.333], [-1.542, 4.444, 5.346], [-3.073, 1.776, 5.347], [-6.162, 1.783, 7.214], [-1.543, 4.446, 7.236], [-4.615, -0.865, 7.241], [-7.686, -0.871, 7.246], [-3.072, 1.778, 7.241], [-4.626, 2.675, 7.82], [-0.004, 5.336, 7.85], [-6.152, 0.027, 7.877], [-1.539, 2.677, 7.879], [-3.067, 0.002, 7.887], [-4.636, 2.682, 9.67], [-0.003, 5.344, 9.724], [-1.548, 2.677, 9.775], [-6.163, 0.042, 9.812], [-3.06, 0.015, 9.817], [-0.028, 1.77, 10.377], [-4.625, -0.922, 10.354], [-3.127, 1.838, 10.39], [-6.158, 1.886, 10.411], [-1.482, 4.428, 10.475], [-7.567, -1.314, 12.323], [-5.947, 0.238, 12.317], [-3.275, 1.933, 12.367], [-3.195, -0.424, 12.429], [-1.639, 1.29, 12.94], [-5.537, 2.969, 13.115], [-0.424, 4.703, 13.311], [-4.227, 1.174, 13.718], [-2.632, 2.968, 14.173], [-7.709, -0.497, 14.283], [-6.104, 1.2, 14.435], [-4.825, -0.626, 15.019], [-2.297, 0.314, 15.014], [-0.969, 3.883, 15.528], [-4.506, 2.123, 15.881], [-7.053, -2.414, 15.864], [-2.944, 3.866, 16.326], [-6.723, 0.335, 16.714], [-1.586, 2.078, 16.843], [-5.416, -1.472, 17.248], [-1.24, 4.803, 17.648], [-3.83, 0.266, 17.619], [-7.332, -1.467, 17.994], [-3.516, 2.989, 18.452], [-6.021, 2.052, 18.562], [-2.193, 1.185, 19.005], [-5.697, -0.528, 19.382], [-0.576, 2.913, 19.367], [-4.086, 1.183, 19.758], [-0.239, 0.331, 20.19], [-2.757, -0.613, 20.325], [-6.669, 1.196, 20.828], [-2.449, 2.148, 21.118], [-5.075, 2.88, 21.11]]}}, {"contact_face": "(101)", "contact_strains_percent": [-1.6, -3.8], "area_angstrom2": 57.4, "formula": "C63B26Mo47Si71", "electron_barrier_eV": 0.97, "hole_barrier_eV": 1.94, "interface_energy_J_per_m2": 2.26, "rough_electron_barrier_at_the_opposite_face_eV": 1.22, "k_mesh": [6, 4, 1], "largest_force_eV_per_angstrom": 0.112, "relaxation_settled": true, "thickest_mixed_layer_angstrom": 1.3, "contact_atoms": 73, "contact_atoms_over_3.6_angstrom_from_the_semiconductors": 45, "structure_from_the_learned_potential": {"lattice_angstrom": [[0.0, 5.329, 0.0], [-10.768, -2.664, 0.0], [0.58, 1.225, 39.716]], "species": ["Mo", "Mo", "Mo", "B", "B", "B", "Mo", "Mo", "Mo", "B", "B", "B", "Mo", "Mo", "Mo", "Mo", "Mo", "Mo", "Si", "Si", "Si", "Si", "Si", "Si", "Si", "B", "C", "C", "C", "C", "C", "C", "C", "Si", "Si", "Si", "Si", "Si", "Si", "Si", "C", "C", "C", "C", "C", "C", "C", "Si", "Si", "Si", "Si", "Si", "Si", "Si", "C", "C", "C", "C", "C", "C", "C", "Si", "Si", "Si", "Si", "Si", "Si", "Si", "C", "C", "C", "C", "C", "C", "C", "Si", "Si", "Si", "Si", "Si", "Si", "Si", "C", "C", "C", "C", "C", "C", "C", "Si", "Si", "Si", "Si", "Si", "Si", "Si", "C", "C", "C", "C", "C", "C", "C", "Si", "Si", "Si", "Si", "Si", "Si", "Si", "C", "C", "C", "C", "C", "C", "C", "Si", "Si", "Si", "Si", "Si", "Si", "Si", "C", "C", "C", "C", "C", "C", "C", "Si", "Si", "Si", "Si", "Si", "Si", "Si", "C", "C", "C", "C", "C", "C", "C", "Si", "Si", "Si", "Si", "Si", "Si", "Si", "B", "Mo", "Mo", "B", "Si", "B", "Mo", "Mo", "B", "Mo", "Mo", "Mo", "Mo", "B", "B", "B", "Mo", "Mo", "Mo", "Mo", "Mo", "Mo", "B", "B", "B", "Mo", "Mo", "Mo", "Mo", "Mo", "Mo", "B", "B", "B", "Mo", "Mo", "Mo", "Mo", "Mo", "Mo", "B", "B", "B", "Mo", "Mo", "Mo", "Mo", "Mo", "Mo", "B", "B", "B", "Mo", "Mo", "Mo"], "cartesian_positions_angstrom": [[-1.53, 1.458, -16.372], [-8.709, 1.477, -16.35], [-5.105, -1.207, -16.341], [-7.169, 3.195, -15.827], [-3.583, 0.494, -15.822], [-10.775, 0.549, -15.801], [-5.796, 1.341, -15.772], [-2.201, 3.998, -15.752], [-9.418, -1.308, -15.749], [-2.289, 0.492, -14.495], [-9.51, 0.542, -14.479], [-5.851, 3.193, -14.45], [-3.636, 2.286, -14.34], [-7.291, -0.368, -14.3], [-0.102, 5.025, -14.252], [-8.017, 2.33, -13.827], [-0.801, 2.243, -13.812], [-4.268, -0.47, -13.718], [-5.815, 1.439, -13.187], [-9.445, -1.482, -12.404], [-2.169, 0.695, -12.328], [-6.212, 3.73, -12.32], [-2.658, 3.459, -12.298], [-10.382, 0.956, -12.189], [-8.029, 0.618, -12.08], [-4.377, 0.857, -11.925], [-9.267, -1.759, -10.434], [-6.161, 3.568, -10.412], [-3.026, 3.51, -10.41], [-1.612, 0.852, -10.414], [-4.589, 0.91, -10.379], [-10.746, 0.919, -10.342], [-7.679, 0.87, -10.287], [-4.582, -0.898, -9.815], [-0.044, 1.769, -9.812], [-6.137, 1.778, -9.776], [-1.533, 4.438, -9.75], [-7.714, -0.911, -9.734], [-9.228, 1.807, -9.728], [-3.069, 1.773, -9.721], [-4.608, -0.893, -7.909], [-0.017, 1.772, -7.902], [-6.147, 1.781, -7.885], [-1.537, 4.441, -7.866], [-7.698, -0.906, -7.862], [-9.229, 1.79, -7.853], [-3.076, 1.779, -7.85], [-6.149, -0.004, -7.254], [-9.242, -0.004, -7.247], [-3.078, -0.003, -7.237], [-4.614, 2.668, -7.237], [-0.006, 0.007, -7.232], [-1.537, 2.666, -7.231], [-7.686, 2.657, -7.221], [-9.235, -0.002, -5.352], [-6.152, -0.001, -5.356], [-7.689, 2.66, -5.337], [-3.08, -0.001, -5.346], [-4.617, 2.667, -5.346], [-0.003, 0.003, -5.342], [-1.538, 2.665, -5.341], [-0.001, 1.777, -4.716], [-7.692, -0.888, -4.722], [-9.232, 1.775, -4.719], [-4.616, -0.888, -4.718], [-6.151, 1.774, -4.718], [-1.54, 4.442, -4.718], [-3.078, 1.777, -4.72], [0.0, 1.776, -2.831], [-7.692, -0.888, -2.831], [-9.23, 1.776, -2.831], [-4.615, -0.888, -2.831], [-6.153, 1.776, -2.831], [-1.538, 4.441, -2.831], [-3.077, 1.776, -2.831], [-1.538, 0.888, -2.204], [-9.23, -1.776, -2.204], [0.0, 3.553, -2.204], [-6.153, 3.553, -2.204], [-7.692, 0.888, -2.204], [-3.077, 3.553, -2.204], [-4.615, 0.888, -2.204], [-1.538, 0.888, -0.317], [-9.23, -1.776, -0.317], [0.0, 3.553, -0.317], [-6.153, 3.553, -0.317], [-7.692, 0.888, -0.317], [-3.077, 3.553, -0.317], [-4.615, 0.888, -0.317], [-9.23, 0.0, 0.314], [-6.153, 0.0, 0.314], [-7.692, 2.664, 0.314], [-3.077, 0.0, 0.314], [-4.615, 2.664, 0.314], [0.0, 0.0, 0.314], [-1.538, 2.664, 0.314], [-9.23, 0.0, 2.206], [-6.153, 0.0, 2.206], [-7.692, 2.664, 2.206], [-3.077, 0.0, 2.206], [-4.615, 2.664, 2.206], [0.0, 0.0, 2.206], [-1.538, 2.664, 2.206], [-1.538, 0.888, 2.831], [-9.23, -1.776, 2.831], [0.0, 3.553, 2.831], [-6.153, 3.553, 2.831], [-7.692, 0.888, 2.831], [-3.077, 3.553, 2.831], [-4.615, 0.888, 2.831], [-1.544, 0.885, 4.724], [-9.23, -1.772, 4.717], [-0.007, 3.55, 4.725], [-6.145, 3.553, 4.722], [-7.692, 0.895, 4.718], [-3.076, 3.552, 4.737], [-4.61, 0.885, 4.724], [-0.008, 1.768, 5.34], [-7.683, -0.883, 5.324], [-9.24, 1.781, 5.333], [-4.612, -0.886, 5.36], [-6.146, 1.773, 5.337], [-1.539, 4.444, 5.359], [-3.078, 1.774, 5.359], [-7.678, -0.882, 7.206], [-0.016, 1.76, 7.232], [-9.243, 1.777, 7.224], [-6.14, 1.771, 7.231], [-3.077, 1.779, 7.265], [-4.611, -0.878, 7.273], [-1.536, 4.452, 7.272], [-9.238, -0.019, 7.795], [-7.686, 2.663, 7.791], [-1.533, 2.674, 7.872], [-6.157, 0.007, 7.883], [-4.618, 2.673, 7.88], [-10.766, 2.665, 7.905], [-3.071, 0.007, 7.91], [-9.246, -0.057, 9.648], [-7.684, 2.65, 9.656], [-1.534, 2.686, 9.762], [-4.627, 2.692, 9.795], [-6.172, 0.016, 9.816], [-3.063, 0.028, 9.85], [-10.754, 2.652, 9.876], [-9.143, 1.686, 10.276], [-7.76, -0.942, 10.313], [-3.07, 1.835, 10.37], [-6.179, 1.834, 10.396], [-10.758, -0.84, 10.448], [-4.627, -0.873, 10.467], [-1.529, 4.422, 10.52], [-8.691, 0.834, 12.17], [-6.508, -0.024, 12.246], [-10.181, 2.609, 12.378], [-1.497, 4.373, 12.673], [-3.004, 2.526, 12.618], [-8.588, -0.905, 12.77], [-3.669, -0.165, 12.842], [-7.193, 2.539, 12.847], [-5.05, 1.614, 12.966], [-0.004, 2.58, 12.948], [-5.072, 3.488, 14.173], [-1.515, 0.83, 14.213], [-8.65, 0.886, 14.336], [-7.286, -0.975, 14.286], [-3.753, 1.609, 14.383], [-10.864, 1.717, 14.395], [-2.156, 3.409, 14.792], [-9.337, -1.869, 14.829], [-5.798, 0.725, 14.879], [-3.492, -0.034, 16.012], [-7.076, 2.664, 16.023], [-10.664, -0.001, 16.025], [-1.947, 1.71, 16.488], [-5.52, -0.972, 16.514], [-9.115, 1.725, 16.549], [-4.159, 2.542, 16.596], [-7.741, -0.122, 16.637], [-0.574, -0.099, 16.583], [-5.625, 0.864, 17.936], [-9.23, -1.796, 17.943], [-2.043, 3.526, 17.918], [-4.26, -0.964, 18.01], [-7.847, 1.713, 18.02], [-0.674, 1.708, 18.01], [-6.291, 3.419, 18.529], [-9.888, 0.758, 18.529], [-2.705, 0.751, 18.51], [-4.01, 2.672, 19.692], [-7.602, 0.015, 19.705], [-0.427, 0.014, 19.696], [-2.461, 4.384, 20.2], [-6.046, 1.721, 20.212], [-9.639, -0.939, 20.211], [-4.674, -0.106, 20.284], [-8.262, 2.566, 20.284], [-1.09, 2.563, 20.278], [-6.153, 3.548, 21.621], [-9.746, 0.886, 21.622], [-2.565, 0.875, 21.614], [-4.79, 1.716, 21.688], [-8.382, -0.938, 21.704], [-1.203, 4.384, 21.689], [-6.823, 0.773, 22.21], [-10.414, -1.896, 22.197], [-3.233, 3.428, 22.202]]}, "structure_relaxed_in_r2scan": {"lattice_angstrom": [[0.0, 5.329, 0.0], [-10.768, -2.664, 0.0], [0.531, 1.178, 39.761]], "species": ["Mo", "Mo", "Mo", "B", "B", "B", "Mo", "Mo", "Mo", "B", "B", "B", "Mo", "Mo", "Mo", "Mo", "Mo", "Mo", "Si", "Si", "Si", "Si", "Si", "Si", "Si", "B", "C", "C", "C", "C", "C", "C", "C", "Si", "Si", "Si", "Si", "Si", "Si", "Si", "C", "C", "C", "C", "C", "C", "C", "Si", "Si", "Si", "Si", "Si", "Si", "Si", "C", "C", "C", "C", "C", "C", "C", "Si", "Si", "Si", "Si", "Si", "Si", "Si", "C", "C", "C", "C", "C", "C", "C", "Si", "Si", "Si", "Si", "Si", "Si", "Si", "C", "C", "C", "C", "C", "C", "C", "Si", "Si", "Si", "Si", "Si", "Si", "Si", "C", "C", "C", "C", "C", "C", "C", "Si", "Si", "Si", "Si", "Si", "Si", "Si", "C", "C", "C", "C", "C", "C", "C", "Si", "Si", "Si", "Si", "Si", "Si", "Si", "C", "C", "C", "C", "C", "C", "C", "Si", "Si", "Si", "Si", "Si", "Si", "Si", "C", "C", "C", "C", "C", "C", "C", "Si", "Si", "Si", "Si", "Si", "Si", "Si", "B", "Mo", "Mo", "B", "Si", "B", "Mo", "Mo", "B", "Mo", "Mo", "Mo", "Mo", "B", "B", "B", "Mo", "Mo", "Mo", "Mo", "Mo", "Mo", "B", "B", "B", "Mo", "Mo", "Mo", "Mo", "Mo", "Mo", "B", "B", "B", "Mo", "Mo", "Mo", "Mo", "Mo", "Mo", "B", "B", "B", "Mo", "Mo", "Mo", "Mo", "Mo", "Mo", "B", "B", "B", "Mo", "Mo", "Mo"], "cartesian_positions_angstrom": [[-1.485, 1.458, -16.37], [-8.656, 1.502, -16.345], [-5.054, -1.181, -16.349], [-7.116, 3.23, -15.883], [-3.541, 0.528, -15.834], [-10.74, 0.581, -15.807], [-5.742, 1.372, -15.805], [-2.168, 4.027, -15.761], [-9.354, -1.262, -15.738], [-2.25, 0.505, -14.482], [-9.446, 0.58, -14.472], [-5.779, 3.224, -14.471], [-3.592, 2.312, -14.338], [-7.235, -0.319, -14.324], [-0.03, 5.041, -14.206], [-7.941, 2.361, -13.89], [-0.789, 2.238, -13.843], [-4.226, -0.439, -13.72], [-5.781, 1.478, -13.185], [-9.419, -1.519, -12.387], [-2.152, 0.714, -12.303], [-6.12, 3.793, -12.333], [-2.636, 3.442, -12.284], [-10.504, 0.886, -12.132], [-8.119, 0.677, -12.127], [-4.36, 0.912, -11.931], [-9.28, -1.772, -10.435], [-6.164, 3.577, -10.439], [-3.03, 3.504, -10.395], [-1.611, 0.84, -10.405], [-4.588, 0.911, -10.377], [-10.771, 0.897, -10.292], [-7.698, 0.871, -10.324], [-4.585, -0.894, -9.818], [-0.048, 1.751, -9.788], [-6.15, 1.78, -9.803], [-1.549, 4.428, -9.725], [-7.722, -0.906, -9.76], [-9.238, 1.798, -9.728], [-3.076, 1.766, -9.712], [-4.612, -0.896, -7.905], [-0.022, 1.762, -7.881], [-6.156, 1.782, -7.896], [-1.545, 4.437, -7.844], [-7.702, -0.906, -7.874], [-9.232, 1.786, -7.848], [-3.078, 1.775, -7.839], [-6.154, -0.002, -7.268], [-9.242, -0.007, -7.251], [-3.085, -0.005, -7.232], [-4.622, 2.665, -7.246], [-0.008, -0.001, -7.225], [-1.542, 2.66, -7.223], [-7.689, 2.658, -7.232], [-9.235, -0.004, -5.351], [-6.155, -0.0, -5.361], [-7.69, 2.662, -5.34], [-3.083, -0.004, -5.34], [-4.62, 2.666, -5.348], [-0.003, -0.001, -5.335], [-1.539, 2.662, -5.334], [-0.002, 1.775, -4.716], [-7.692, -0.889, -4.725], [-9.231, 1.774, -4.721], [-4.621, -0.889, -4.721], [-6.154, 1.774, -4.722], [-1.542, 4.439, -4.716], [-3.081, 1.775, -4.72], [0.0, 1.776, -2.831], [-7.692, -0.888, -2.831], [-9.23, 1.776, -2.831], [-4.615, -0.888, -2.831], [-6.153, 1.776, -2.831], [-1.538, 4.441, -2.831], [-3.077, 1.776, -2.831], [-1.538, 0.888, -2.204], [-9.23, -1.776, -2.204], [0.0, 3.553, -2.204], [-6.153, 3.553, -2.204], [-7.692, 0.888, -2.204], [-3.077, 3.553, -2.204], [-4.615, 0.888, -2.204], [-1.538, 0.888, -0.317], [-9.23, -1.776, -0.317], [0.0, 3.553, -0.317], [-6.153, 3.553, -0.317], [-7.692, 0.888, -0.317], [-3.077, 3.553, -0.317], [-4.615, 0.888, -0.317], [-9.23, 0.0, 0.314], [-6.153, 0.0, 0.314], [-7.692, 2.664, 0.314], [-3.077, 0.0, 0.314], [-4.615, 2.664, 0.314], [0.0, 0.0, 0.314], [-1.538, 2.664, 0.314], [-9.23, 0.0, 2.206], [-6.153, 0.0, 2.206], [-7.692, 2.664, 2.206], [-3.077, 0.0, 2.206], [-4.615, 2.664, 2.206], [0.0, 0.0, 2.206], [-1.538, 2.664, 2.206], [-1.538, 0.888, 2.831], [-9.23, -1.776, 2.831], [0.0, 3.553, 2.831], [-6.153, 3.553, 2.831], [-7.692, 0.888, 2.831], [-3.077, 3.553, 2.831], [-4.615, 0.888, 2.831], [-1.55, 0.89, 4.717], [-9.235, -1.77, 4.716], [-0.01, 3.553, 4.718], [-6.151, 3.553, 4.72], [-7.697, 0.895, 4.716], [-3.082, 3.557, 4.729], [-4.618, 0.888, 4.721], [-0.014, 1.773, 5.34], [-7.688, -0.882, 5.33], [-9.244, 1.782, 5.335], [-4.619, -0.883, 5.36], [-6.153, 1.773, 5.344], [-1.544, 4.448, 5.354], [-3.085, 1.781, 5.355], [-7.687, -0.88, 7.207], [-0.023, 1.77, 7.224], [-9.252, 1.782, 7.219], [-6.154, 1.773, 7.234], [-3.09, 1.79, 7.246], [-4.624, -0.875, 7.264], [-1.545, 4.455, 7.249], [-9.245, -0.014, 7.805], [-7.699, 2.667, 7.807], [-1.547, 2.682, 7.872], [-6.164, 0.006, 7.894], [-4.631, 2.678, 7.888], [-10.781, 2.674, 7.898], [-3.079, 0.017, 7.89], [-9.253, -0.044, 9.651], [-7.713, 2.663, 9.665], [-1.55, 2.699, 9.749], [-4.643, 2.691, 9.79], [-6.174, 0.013, 9.828], [-3.063, 0.036, 9.796], [-10.776, 2.665, 9.854], [-9.18, 1.702, 10.284], [-7.769, -0.932, 10.339], [-3.079, 1.83, 10.363], [-6.203, 1.848, 10.424], [-10.781, -0.82, 10.463], [-4.593, -0.87, 10.487], [-1.56, 4.436, 10.521], [-8.667, 0.846, 12.17], [-6.537, 0.007, 12.309], [-10.111, 2.583, 12.474], [-1.51, 4.343, 12.637], [-2.998, 2.516, 12.615], [-8.587, -0.927, 12.761], [-3.664, -0.162, 12.845], [-7.159, 2.526, 12.904], [-4.987, 1.624, 12.985], [0.024, 2.552, 12.963], [-5.025, 3.475, 14.211], [-1.467, 0.802, 14.217], [-8.594, 0.823, 14.368], [-7.226, -0.992, 14.335], [-3.662, 1.601, 14.428], [-10.8, 1.696, 14.448], [-2.095, 3.416, 14.773], [-9.278, -1.891, 14.842], [-5.751, 0.724, 14.88], [-3.46, -0.072, 16.033], [-7.052, 2.64, 16.061], [-10.652, -0.043, 16.065], [-1.958, 1.701, 16.458], [-5.511, -0.983, 16.519], [-9.11, 1.695, 16.534], [-4.135, 2.548, 16.63], [-7.717, -0.132, 16.689], [-0.556, -0.094, 16.608], [-5.58, 0.819, 17.955], [-9.195, -1.843, 17.96], [-1.997, 3.483, 17.934], [-4.188, -0.977, 18.066], [-7.781, 1.69, 18.085], [-0.604, 1.688, 18.082], [-6.246, 3.424, 18.538], [-9.849, 0.765, 18.538], [-2.656, 0.761, 18.508], [-4.011, 2.629, 19.732], [-7.606, -0.027, 19.747], [-0.427, -0.028, 19.746], [-2.488, 4.364, 20.181], [-6.067, 1.709, 20.205], [-9.662, -0.951, 20.211], [-4.674, -0.094, 20.308], [-8.264, 2.572, 20.324], [-1.095, 2.57, 20.31], [-6.135, 3.514, 21.641], [-9.728, 0.854, 21.664], [-2.542, 0.828, 21.633], [-4.751, 1.696, 21.738], [-8.346, -0.953, 21.759], [-1.16, 4.357, 21.744], [-6.812, 0.777, 22.219], [-10.394, -1.904, 22.223], [-3.211, 3.424, 22.22]]}}], "notes_on_the_results": {"notes": ["the search could add or remove atoms at the chemical potentials given, as if from a reservoir, and the interface energy includes what that gained; had the two crystals been their only source, with pure elements left over, the same cells would give 2.80 J/m², or less if those elements reacted in turn"]}, "run_times": ["structure search with the learned potential PET-MAD, 6 runs (139 to 231 atoms): 917 to 1,213 s each on 16 vCPUs (AMD EPYC).", "r²SCAN relaxation in our DFT code, 4 runs (139 to 225 atoms): 121 to 385 s each on 16 vCPUs (AMD EPYC).", "r²SCAN single point in our DFT code (225 atoms): 986 s on 16 vCPUs (AMD EPYC).", "r²SCAN single point in our DFT code, 3 runs (139 to 207 atoms): 109 to 239 s each on 16 vCPUs (AMD EPYC)."]}